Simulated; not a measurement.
{"formula": "SmMgPt", "space_group": "P-62m", "property": "optical response and colour of a metal", "method": {"name": "r²SCAN", "program": "our DFT code", "known_error": "In our tests on 21 metals, its reflectance near 633 nm missed the measured one by 4 percentage points in the median, but by 19 to 28 in copper, TiN and AuAl₂, and in an earlier test by 38 in VN."}, "notes": ["The spectrum is that of independent particles, without local fields or spin–orbit coupling. The free electrons' damping isn't calculated, but taken as 0.1 eV. The transitions between bands are smeared by 0.1 eV, and their lifetimes, which would smooth peaks and dips, are left out.", "A reflectance is a flat surface's at normal incidence, and the colour is that of its mirror reflection in daylight. They and ε are means over polarisations. The film is free-standing and has that mean ε, and the sunlight is AM1.5G. The sphere is far smaller than the wavelength, and a value for a range is a mean over photon energy. The dip is the lowest clear local minimum from 390 to 750 nm, and its place is only rough.", "The 4f electrons of Sm are held in the core, so every transition from or to them is missing.", "The lowest plasmon is taken as the first energy at which ε₁ rises through zero with an ε₂ under 2, or under 5 if that zero is sharp. The strongest peak of energy loss can lie far higher. Over 8 eV ε₁ often grazes zero, so the plasmon can be many eV wide, and another zero could have counted. Its energy hasn't been tested against measurement.", "The remaining notes are on the crystal's structure and ground state.", "Sm is calculated as trivalent, with its 4f electrons held in the core, so their moment and levels are left out. Its PAW file is pslibrary's, regenerated with an added f projector that was set by agreement with VASP.", "The ground state's values with spin–orbit coupling are our DFT code's without it, plus the changes that VASP finds in r²SCAN, since our DFT code can't add it with our PAW files that hold 4f electrons in the core."], "values": {"unscreened_plasma_energy_of_free_electrons_eV": 3.5, "least_unscreened_plasma_energy_over_polarisations_eV": 2.89, "polarisation_of_plasmon_and_onset": "along c", "lowest_plasmon_eV": 12.44, "interband_onset_eV": null, "reflectance_percent": {"450 nm": 51, "550 nm": 59, "633 nm": 56, "650 nm": 54}, "permittivity_at_633_nm": {"ε1": -2.2, "ε2": 20}, "dip_in_reflectance": {"wavelength_nm": 390, "reflectance_percent": 36}, "interband_ε2": {"0.5 eV": 72, "0.75 eV": 51, "1 eV": 42, "1.25 eV": 26, "1.5 eV": 16, "2 eV": 20, "3 eV": 7.2, "5 eV": 6.2}, "plasmonic_quality_−ε1/ε2_at_633_nm": 0.11, "colour_CIELAB": {"L*": 81, "a*": -5, "b*": 7, "C*": 9}, "sunlight_absorbed_by_an_opaque_piece_percent": 38, "daylight_through_a_10_nm_film_percent": 26, "width_of_hyperbolic_range_eV": 0.0, "absorption_of_a_small_sphere_in_water_um2_per_um3": {"400 to 700 nm": 23, "700 to 1350 nm": 6.3}, "mean_interband_ε2_from_800_to_2500_nm": 39}, "structure": {"cell": {"a": 7.466, "c": 4.092}, "sites": [["Sm", "3f", 0.4119, 0, 0], ["Mg", "3g", 0.7588, 0, 0.5], ["Pt", "1a", 0, 0, 0], ["Pt", "2d", "1/3", "2/3", 0.5]], "relaxed_in": "r²SCAN", "starting_structure": "a measured one from the Crystallography Open Database"}, "ground_state": {"method": "r²SCAN", "program": "our DFT code", "energy_above_hull_meV_per_atom": 0, "magnetic_order_without_4f_moments": "none"}, "notes_on_the_results": {"notes": ["The free electrons' plasma energy is 3.50 eV (2.9 across c and 4.5 along c). The plasmon is given for light polarised along c, where the crystal conducts best. That polarisation's ε₁ first rises through zero at 1.78 eV, but with an ε₂ of 15 that is too damped to count as a plasmon. The lowest zero that is sharp, or has little loss, is the plasmon at 12.44 eV.", "Up to 8 eV, the mean ε₂ of the transitions between bands has local peaks of 20 at 2.0 eV and 11 at 3.5 eV. For light polarised along c, the ε₂ of the transitions between bands is already over 1 at 0.3 eV, the lowest energy that is looked at, so no onset is given. A clear window, in which it stays under 1 just above the plasmon, is looked for only where the plasmon lies under 5 eV.", "Between 0.5 and 5 eV, a small sphere of it in water absorbs with its most prominent peak at 2.94 eV, where its cross-section for each volume is 41 μm² per μm³ and ε is −2.4 + 6.6i for the polarisation that absorbs most. By 5 eV that cross-section has risen further, to 75. The sphere's plasmon needs ε₁ near −3.5 and a small ε₂.", "From 2.93 eV to 3.10 eV, ε₁ is negative for one polarisation and positive for another, and that is the widest of several such stretches. But to count as hyperbolic it has to be larger in size than ε₂ in both, and no such range is 0.05 eV wide. Within that stretch it comes nearest at 3.06 eV, where ε is −0.69 + 6.4i across c and 0.99 + 9.1i along c."]}, "run_times": {"this_property": ["Our DFT code, r²SCAN single point with independent-particle optics (9 atoms, 396 k-points, 87 empty bands): 20 min on 4 vCPUs (AMD EPYC)."]}}